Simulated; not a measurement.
{"series": "Selective deposition: a molecule's loss from a layer of SiMe₃Cl [chlorotrimethylsilane] on each surface, by H₂O [water]", "what_changes": "the surface", "about": "These values are gathered from the members' own records, and the series may have further members that aren't given here. A pair of members is compared in the methods that have both. The methods disagree on it if two put it in opposite orders, each by more than any stated margin, and it's otherwise too close to tell if one is within that margin. Signs are counted likewise. A percentage is null where the mean size is within the margin. Agreement between methods doesn't show that they're right.", "quantities": [{"quantity": "the energy of the fastest reaction's top, from the reactants, in eV", "methods_and_checks": ["Each member is the first loss from one small, full layer, of a molecule from its better-held half (or of the nearest pairs, for a disulfide). A molecule's going back as it came is left out of the losses by heat. Which sorts were searched depends on what lies near those molecules, such as a proton of the face's, so a difference between members may be their packings' doing. A lower path, or another reaction altogether, may exist. Plane-wave PAW DFT on slabs in the DFT code. Learned potentials proposed the structures, r²SCAN+rVV10 converged them, and any other method is a single point on those. Energies have no zero-point terms. The fastest of the searched reactions is taken for each member, by transition-state theory at 250 °C and 10 Pa, so its sort can change along the series. No rate can exceed the gas's collisions with a site. A star marks what is bound to the surface, and an amorphous face is one small patch, whose sites may not be typical. A product can fall back until its by-product leaves, or until a further step uses it up, which is assumed to take a second. An H atom that splits off an arriving molecule on a metal is assumed not to return. This method's transition states missed our check against measurements: r²SCAN+rVV10 put 18 of 19, mostly of small molecules on silicon and metals, lower against the gas than experiments do, and was off by 0.38 eV on average (76% of their mean size, or 3.7 decades in a rate at 250 °C), and rev-vdW-DF2 by 0.30 eV (59%). A second check judged r²SCAN+rVV10's mean errors by pass marks that we fixed beforehand. Its measurements are mostly of small molecules, and its desorptions mostly of weakly bound ones, near 200 K. The 55 free-energy barriers to desorption from metals were 22% off, mostly too high, which passes, but is no better than guessing one value for all (rev-vdW-DF2 was 30% off, mostly too low, and misses). Without Au and Ag r²SCAN+rVV10's error is 32%, which would miss. The 31 on bare oxides and graphite were 18% off, which passes (rev-vdW-DF2 was 29% off, and misses). The 20 prefactors of desorption were 1.5 decades off, mostly too high, which only just passes, but is no better than guessing one value for all. The 16 free-energy barriers to a first reaction on metals were 26% off, mostly too low, which misses (rev-vdW-DF2 was 26% off, mostly too low, and misses). The 14 free-energy barriers to a layer's decomposition on metals were 51% off, mostly too high, which misses, and is no better than guessing one value for all (rev-vdW-DF2 was 50% off, and misses). The worst was four times too high, in a perfect layer that left its fragments no free site, and 3 more layers gave no value. The 10 chances that a precursor reacts at a collision were 4.2 decades off, too high in 8, which misses, and is no better than guessing one value for all (rev-vdW-DF2 was 4.0 decades off, too high in 8, and misses). About half of those references are our estimates from the dose that saturates a face, whereas the calculation is for its best site. The 12 chances that H₂ or CH₄ reacts at a collision with a metal were 1.6 decades off, too high in 12, which passes (rev-vdW-DF2 was 1.0 decades off, too high in 10, and passes). The 43 full layers' densities were 27% off, which misses. On metals the outcome was right for 42 of 43 molecules that react on heating, and 18 of 27 that leave whole, which misses. Another 5 of its slowest cases hadn't ended. No rate was checked for a precursor of Mo, Ru or Hf, on a native oxide, or for any precursor on a layer. These are calculated steps on ideal slabs, and no forecast of whether or where a film grows, even where the methods agree. A rule that we built on such steps called 22 of 50 published cases of selective deposition rightly (44%), where always saying “no selectivity” gets 25."], "members": [{"member": "amorphous HfO₂ with 6.7 OH per nm²", "note": "C₃H₉OSi* + H₂O → C₃H₁₀OSi + OH*. In r²SCAN+rVV10 its products lie 0.40 eV above that top, which can matter more to its rate. ", "r²SCAN+rVV10": 0.07, "rev-vdW-DF2": 0.14, "optB88-vdW": 0.12, "HSE06-D3(BJ)": 0.2, "ωB97M-V": 0.15}]}, {"quantity": "the fastest reaction's barrier from the bound molecule, in eV", "methods_and_checks": ["Each member is the first loss from one small, full layer, of a molecule from its better-held half (or of the nearest pairs, for a disulfide). A molecule's going back as it came is left out of the losses by heat. Which sorts were searched depends on what lies near those molecules, such as a proton of the face's, so a difference between members may be their packings' doing. A lower path, or another reaction altogether, may exist. Plane-wave PAW DFT on slabs in the DFT code. Learned potentials proposed the structures, r²SCAN+rVV10 converged them, and any other method is a single point on those. Energies have no zero-point terms. The fastest of the searched reactions is taken for each member, by transition-state theory at 250 °C and 10 Pa, so its sort can change along the series. No rate can exceed the gas's collisions with a site. A star marks what is bound to the surface, and an amorphous face is one small patch, whose sites may not be typical. A product can fall back until its by-product leaves, or until a further step uses it up, which is assumed to take a second. An H atom that splits off an arriving molecule on a metal is assumed not to return. This method's transition states missed our check against measurements: r²SCAN+rVV10 put 18 of 19, mostly of small molecules on silicon and metals, lower against the gas than experiments do, and was off by 0.38 eV on average (76% of their mean size, or 3.7 decades in a rate at 250 °C), and rev-vdW-DF2 by 0.30 eV (59%). A second check judged r²SCAN+rVV10's mean errors by pass marks that we fixed beforehand. Its measurements are mostly of small molecules, and its desorptions mostly of weakly bound ones, near 200 K. The 55 free-energy barriers to desorption from metals were 22% off, mostly too high, which passes, but is no better than guessing one value for all (rev-vdW-DF2 was 30% off, mostly too low, and misses). Without Au and Ag r²SCAN+rVV10's error is 32%, which would miss. The 31 on bare oxides and graphite were 18% off, which passes (rev-vdW-DF2 was 29% off, and misses). The 20 prefactors of desorption were 1.5 decades off, mostly too high, which only just passes, but is no better than guessing one value for all. The 16 free-energy barriers to a first reaction on metals were 26% off, mostly too low, which misses (rev-vdW-DF2 was 26% off, mostly too low, and misses). The 14 free-energy barriers to a layer's decomposition on metals were 51% off, mostly too high, which misses, and is no better than guessing one value for all (rev-vdW-DF2 was 50% off, and misses). The worst was four times too high, in a perfect layer that left its fragments no free site, and 3 more layers gave no value. The 10 chances that a precursor reacts at a collision were 4.2 decades off, too high in 8, which misses, and is no better than guessing one value for all (rev-vdW-DF2 was 4.0 decades off, too high in 8, and misses). About half of those references are our estimates from the dose that saturates a face, whereas the calculation is for its best site. The 12 chances that H₂ or CH₄ reacts at a collision with a metal were 1.6 decades off, too high in 12, which passes (rev-vdW-DF2 was 1.0 decades off, too high in 10, and passes). The 43 full layers' densities were 27% off, which misses. On metals the outcome was right for 42 of 43 molecules that react on heating, and 18 of 27 that leave whole, which misses. Another 5 of its slowest cases hadn't ended. No rate was checked for a precursor of Mo, Ru or Hf, on a native oxide, or for any precursor on a layer. These are calculated steps on ideal slabs, and no forecast of whether or where a film grows, even where the methods agree. A rule that we built on such steps called 22 of 50 published cases of selective deposition rightly (44%), where always saying “no selectivity” gets 25."], "members": [{"member": "amorphous HfO₂ with 6.7 OH per nm²", "note": "C₃H₉OSi* + H₂O → C₃H₁₀OSi + OH*. In r²SCAN+rVV10 its products lie 0.40 eV above that top, which can matter more to its rate. ", "r²SCAN+rVV10": 1.08, "rev-vdW-DF2": 0.99, "optB88-vdW": 1.07, "HSE06-D3(BJ)": 1.09, "ωB97M-V": 1.17}]}, {"quantity": "the fastest reaction's effective free-energy barrier G at 250 °C and 10 Pa, in eV, such that its rate for a site is (kT/h) exp(−G/kT)", "methods_and_checks": ["Each member is the first loss from one small, full layer, of a molecule from its better-held half (or of the nearest pairs, for a disulfide). A molecule's going back as it came is left out of the losses by heat. Which sorts were searched depends on what lies near those molecules, such as a proton of the face's, so a difference between members may be their packings' doing. A lower path, or another reaction altogether, may exist. Plane-wave PAW DFT on slabs in the DFT code. Learned potentials proposed the structures, r²SCAN+rVV10 converged them, and any other method is a single point on those. Energies have no zero-point terms. The fastest of the searched reactions is taken for each member, by transition-state theory at 250 °C and 10 Pa, so its sort can change along the series. No rate can exceed the gas's collisions with a site. A star marks what is bound to the surface, and an amorphous face is one small patch, whose sites may not be typical. A product can fall back until its by-product leaves, or until a further step uses it up, which is assumed to take a second. An H atom that splits off an arriving molecule on a metal is assumed not to return. This method's transition states missed our check against measurements: r²SCAN+rVV10 put 18 of 19, mostly of small molecules on silicon and metals, lower against the gas than experiments do, and was off by 0.38 eV on average (76% of their mean size, or 3.7 decades in a rate at 250 °C), and rev-vdW-DF2 by 0.30 eV (59%). A second check judged r²SCAN+rVV10's mean errors by pass marks that we fixed beforehand. Its measurements are mostly of small molecules, and its desorptions mostly of weakly bound ones, near 200 K. The 55 free-energy barriers to desorption from metals were 22% off, mostly too high, which passes, but is no better than guessing one value for all (rev-vdW-DF2 was 30% off, mostly too low, and misses). Without Au and Ag r²SCAN+rVV10's error is 32%, which would miss. The 31 on bare oxides and graphite were 18% off, which passes (rev-vdW-DF2 was 29% off, and misses). The 20 prefactors of desorption were 1.5 decades off, mostly too high, which only just passes, but is no better than guessing one value for all. The 16 free-energy barriers to a first reaction on metals were 26% off, mostly too low, which misses (rev-vdW-DF2 was 26% off, mostly too low, and misses). The 14 free-energy barriers to a layer's decomposition on metals were 51% off, mostly too high, which misses, and is no better than guessing one value for all (rev-vdW-DF2 was 50% off, and misses). The worst was four times too high, in a perfect layer that left its fragments no free site, and 3 more layers gave no value. The 10 chances that a precursor reacts at a collision were 4.2 decades off, too high in 8, which misses, and is no better than guessing one value for all (rev-vdW-DF2 was 4.0 decades off, too high in 8, and misses). About half of those references are our estimates from the dose that saturates a face, whereas the calculation is for its best site. The 12 chances that H₂ or CH₄ reacts at a collision with a metal were 1.6 decades off, too high in 12, which passes (rev-vdW-DF2 was 1.0 decades off, too high in 10, and passes). The 43 full layers' densities were 27% off, which misses. On metals the outcome was right for 42 of 43 molecules that react on heating, and 18 of 27 that leave whole, which misses. Another 5 of its slowest cases hadn't ended. No rate was checked for a precursor of Mo, Ru or Hf, on a native oxide, or for any precursor on a layer. These are calculated steps on ideal slabs, and no forecast of whether or where a film grows, even where the methods agree. A rule that we built on such steps called 22 of 50 published cases of selective deposition rightly (44%), where always saying “no selectivity” gets 25."], "members": [{"member": "amorphous HfO₂ with 6.7 OH per nm²", "note": "C₃H₉OSi* + H₂O → C₃H₁₀OSi + OH*. In r²SCAN+rVV10 its products lie 0.40 eV above that top, which can matter more to its rate. In r²SCAN+rVV10 that rate is 10^-0.0 s⁻¹. ", "r²SCAN+rVV10": 1.35, "rev-vdW-DF2": 1.42, "optB88-vdW": 1.41, "HSE06-D3(BJ)": 1.49, "ωB97M-V": 1.43}]}]}